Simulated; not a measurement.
{"formula": "Ca2MgPt3Ge4", "space_group": "P-4m2", "property": "electric field gradients and quadrupole couplings", "method": {"name": "r²SCAN", "program": "dft", "known_error": "These runs use's own PAW data, which differ from the ground state's."}, "notes": ["The gradients are for atoms at rest. Vzz is the tensor's principal value of largest size. A coupling is the size of eQVzz/h, for the isotope's tabulated quadrupole moment Q (Stone, IAEA, INDC(NDS)-0833, 2021). A site's number counts its element's sites in the structure's order.", "Spin–orbit coupling is left out, which can move the gradients at and beside Pt. In our tests it moved some heavy elements' by next to nothing, and Bi's in Bi₂Se₃ by over half."], "caution": "Some of these results are doubtful; see the notes after them.", "structure": {"cell": {"a": 4.251, "c": 10.649}, "sites": [["Ca", "2g", 0, 0.5, 0.2539], ["Mg", "1a", 0, 0, 0], ["Pt", "1b", 0.5, 0.5, 0], ["Pt", "2g", 0, 0.5, 0.6233], ["Ge", "1c", 0.5, 0.5, 0.5], ["Ge", "1d", 0, 0, 0.5], ["Ge", "2g", 0, 0.5, 0.8546]], "relaxed_in": "r²SCAN", "starting_structure": "a calculated one from the Alexandria database"}, "values": {"sites": {"Ca": {"Vzz_1e21_V_per_m2": 1.3, "asymmetry": 0.13, "isotope": "43Ca", "quadrupole_coupling_size_MHz": 1.28, "highest_NQR_line_MHz": 0.275}, "Mg": {"Vzz_1e21_V_per_m2": -0.11, "asymmetry": 0.0, "isotope": "25Mg", "quadrupole_coupling_size_MHz": 0.529, "highest_NQR_line_MHz": 0.159}, "Pt1": {"Vzz_1e21_V_per_m2": -2.34, "asymmetry": 0.0, "Vzz_axis": "along c"}, "Pt2": {"Vzz_1e21_V_per_m2": -7.57, "asymmetry": 0.19, "Vzz_axis": "along c (towards a neighbouring Ge)"}, "Ge1": {"Vzz_1e21_V_per_m2": -5.02, "asymmetry": 0.0, "isotope": "73Ge", "quadrupole_coupling_size_MHz": 23.8, "highest_NQR_line_MHz": 3.96}, "Ge2": {"Vzz_1e21_V_per_m2": -5.67, "asymmetry": 0.0, "isotope": "73Ge", "quadrupole_coupling_size_MHz": 26.9, "highest_NQR_line_MHz": 4.48}, "Ge3": {"Vzz_1e21_V_per_m2": -4.02, "asymmetry": 0.76, "isotope": "73Ge", "quadrupole_coupling_size_MHz": 19.1, "highest_NQR_line_MHz": 3.02}}}, "ground_state": {"method": "r²SCAN", "program": "dft", "energy_above_hull_meV_per_atom": 52, "magnetic_order": "none"}, "notes_on_the_results": {"notes": ["At Pt1, a coarser mesh of k-points changes the gradient by 13%.", "By Löwdin's projections in the DFT code, Pt1's d orbitals hold 9.10 electrons, and dxy + dx²−y² − (dxz + dyz)/2 − dz² is +0.06, with z along the axis of Vzz; Pt2's d orbitals hold 8.97 electrons, and dxy + dx²−y² − (dxz + dyz)/2 − dz² is −0.04, with z along the axis of Vzz. These counts move charge from anions to cations, so they compare only between sites with like neighbours, and to about 0.03 electron. A positive imbalance makes Vzz more positive, but uneven p orbitals, which aren't counted, often outweigh it.", "The gradient at Pt1 and Pt2 is what is left of large parts that cancel.", "At Ca, Mg, Ge1, Ge2 and Ge3, a coarser mesh of k-points may change the gradient by up to a quarter, or by 0.04 × 10²¹ V/m² where it is small.", "We haven't compared a gradient at Pt1 and Pt2 with measurement, so the known error doesn't cover it."]}, "run_times": {"this_property": ["r²SCAN single point with electric field gradients (10 atoms, 2,000 k-points): 94 s on 4 vCPUs (Intel Xeon).", "r²SCAN single point with electric field gradients on a coarser k-mesh as a check (10 atoms, 968 k-points): 1.7 min on 4 vCPUs (Intel Xeon).", "r²SCAN single point (10 atoms, 432 k-points): 37 s on 4 vCPUs (AMD EPYC).", "Together these used 15 vCPU-minutes."]}}